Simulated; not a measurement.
{"material": "amorphous Ge₁₉Te₇₃Se₈", "family": "infrared chalcogenide glasses", "design": {"base": "Te", "second": "Ge", "second_percent": 19, "third": "Se", "third_percent": 8, "fourth": null, "fourth_percent": 0}, "nominal_atomic_percent": {"Ge": 19.0, "Se": 8.0, "Te": 73.0}, "method": "One cell of this glass, which learned potentials quenched from the melt and DFT then relaxed. One cell's values scatter about the glass's. The melts were cooled under a load, which was chosen to bring six trial glasses near their measured densities. So fast a quench leaves more disorder than a real glass has, and the composition may really crystallise or unmix. VASP then calculated the cells in r²SCAN+rVV10 at one k-point, without spin. A cell counts as relaxed if no force is over 0.15 eV/Å. A learned potential proposes how the ions follow a strain or a field, and directions in which it slides are pinned. That can leave one cell's modulus a fifth too high. The moduli are Voigt's averages, an upper bound. Neighbours are counted within 0.4 Å of the sum of their covalent radii but not across four-membered rings, and their means are over the atoms. The mean bond length averages each kind of bond's median. The formation energy is from the elements' crystals and molecules, whose runs had their own cutoff and k-meshes, with no correction. The electrons' responses are plain r²SCAN's. The spectrum is of independent electrons on a finer mesh, with the empty bands raised by HSE06's shift. Tauc's line is fitted where α is 100,000 to 400,000 per cm. The index is at 1550 nm, from that spectrum alone. The index leaves out the defects' absorption, below the Tauc gap or under 0.25 eV in r²SCAN. A nearly gapless cell's index can be a fifth from the others'.", "check_against_measurements": {"summary": "Against measurements on chalcogenide films and glasses, this method's mean error, and its root-mean-square error in a change, were: density 3% low and 4% (32 cases, and 1 with no value); Young's modulus 14% low and 20% (32 cases); index 7% high and 11% (18 cases); dielectric constant κ 4% high and 24% (8 cases, and 2 with no value); Tauc gap 22% low and 29% (27 cases). Over amorphous materials of all sorts, they were 1% high and 2% for 50 bond lengths, and 1% high and 13% for 53 coordination numbers. Between like materials the Tauc gap did no better than predicting no change. There were too few cases to judge dielectric constant κ. No formation energy or thermal conductivity was compared.", "properties": {"density": {"bar": "met", "least_change_taken_as_resolved": "10%"}, "Young's modulus": {"bar": "missed, with an error in a change of 20%, against a bar of 13% and 44% for predicting no change", "least_change_taken_as_resolved": "22%"}, "refractive index": {"bar": "missed, with an error in a change of 11%, against a bar of 3.5% and 22% for predicting no change", "least_change_taken_as_resolved": "13%"}, "mean bond length": {"bar": "missed, with an error in a change of 2.7% among films, against a bar of 2% and 22% for predicting no change", "least_change_taken_as_resolved": "4%"}, "mean coordination number": {"bar": "missed, with an error in a change of 13% (15% among films), against a bar of 10% and 69% for predicting no change", "least_change_taken_as_resolved": "17%"}}, "failed": {"Tauc gap, between like materials": "an error in a change of 29%, against a bar of 9% and 24% for predicting no change"}}, "atoms_in_the_cell": {"Ge": 19, "Se": 8, "Te": 73}, "density_g_per_cm3": 5.401, "youngs_modulus_gpa": 20.941, "mean_coordination": 2.52, "mean_bond_length_angstrom": 2.685, "formation_energy_ev_per_atom": 0.045, "bulk_modulus_gpa": 16.395, "shear_modulus_gpa": 8.135, "failures": [], "structure_from_the_learned_potential": {"cubic_cell_side_angstrom": 15.104, "positions_angstrom": {"Ge": [[14.069, 10.962, 11.142], [5.632, 8.982, 14.331], [13.199, 0.686, 1.55], [9.789, 8.377, 7.509], [10.251, 5.078, 5.848], [4.208, 7.43, 10.911], [2.072, 7.768, 13.528], [7.166, 5.986, 12.614], [2.375, 9.831, 1.411], [6.268, 14.033, 6.313], [7.569, 1.654, 2.049], [7.603, 3.201, 13.978], [8.018, 11.444, 8.179], [6.203, 10.67, 4.514], [13.197, 5.033, 3.047], [10.467, 9.861, 10.869], [14.02, 13.379, 3.872], [7.83, 2.28, 5.57], [6.662, 0.884, 13.656]], "Se": [[7.915, 13.826, 8.06], [5.693, 4.648, 13.903], [8.81, 0.848, 3.951], [2.92, 5.884, 12.135], [6.438, 6.726, 10.481], [13.953, 0.638, 3.795], [9.899, 10.719, 6.936], [3.457, 7.859, 8.705]], "Te": [[10.767, 7.477, 9.844], [9.709, 13.607, 12.6], [8.03, 10.76, 10.693], [11.829, 3.346, 4.792], [0.586, 12.797, 5.794], [1.008, 1.38, 11.258], [12.75, 7.316, 12.668], [15.061, 4.566, 10.058], [3.175, 11.813, 14.865], [7.931, 4.712, 4.567], [10.626, 0.756, 13.891], [13.078, 3.248, 0.868], [0.04, 14.724, 0.109], [11.541, 12.564, 4.036], [7.161, 14.585, 0.668], [0.027, 8.701, 7.62], [13.401, 4.562, 12.235], [4.093, 1.161, 13.249], [2.321, 7.775, 5.437], [11.253, 6.799, 1.997], [7.594, 8.782, 3.378], [9.118, 3.437, 0.968], [7.445, 12.922, 4.21], [14.962, 12.318, 1.686], [0.637, 5.584, 6.297], [14.433, 9.574, 3.435], [5.325, 3.006, 2.355], [8.036, 7.912, 14.163], [10.779, 5.932, 14.505], [9.268, 2.01, 7.744], [14.538, 1.057, 7.462], [13.606, 10.398, 6.103], [7.322, 7.605, 7.076], [5.915, 11.348, 0.266], [1.738, 3.443, 4.949], [0.399, 12.71, 9.808], [8.762, 10.556, 1.651], [4.504, 6.41, 4.341], [5.256, 4.78, 6.519], [12.247, 14.755, 7.143], [8.962, 4.192, 11.978], [4.067, 12.971, 7.275], [4.628, 0.913, 10.371], [12.173, 11.095, 9.366], [3.635, 13.393, 2.819], [3.604, 10.815, 3.912], [5.442, 1.393, 6.083], [4.188, 9.682, 12.24], [0.933, 2.746, 1.028], [11.658, 1.807, 10.603], [5.956, 10.038, 7.113], [1.838, 13.897, 11.858], [5.407, 3.515, 9.936], [2.408, 10.269, 9.059], [4.66, 11.951, 9.847], [13.565, 3.662, 7.792], [3.588, 1.182, 1.237], [14.938, 9.051, 0.408], [7.424, 14.864, 11.448], [10.983, 14.459, 1.214], [9.404, 4.702, 8.318], [15.08, 8.55, 11.305], [13.595, 1.052, 12.495], [11.672, 10.091, 2.576], [3.218, 4.319, 8.418], [11.313, 7.406, 5.618], [1.718, 4.921, 2.513], [11.139, 10.094, 13.431], [2.46, 14.812, 4.909], [11.377, 14.249, 9.802], [3.926, 7.683, 0.746], [0.286, 6.365, 0.066], [13.131, 12.024, 13.329]]}}, "structure_relaxed_by_dft": {"cubic_cell_side_angstrom": 15.157, "positions_angstrom": {"Ge": [[14.109, 11.094, 11.333], [5.687, 9.098, 14.206], [13.268, 0.703, 1.611], [9.682, 8.26, 7.595], [10.288, 4.896, 5.92], [4.225, 7.478, 10.818], [2.105, 7.845, 13.509], [7.169, 6.034, 12.577], [2.532, 9.751, 1.397], [6.275, 13.873, 6.229], [7.651, 1.674, 2.149], [7.622, 3.224, 14.088], [8.001, 11.345, 8.185], [6.333, 10.618, 4.488], [13.249, 5.091, 3.069], [10.454, 9.935, 10.895], [14.051, 13.38, 3.96], [7.731, 2.15, 5.729], [6.676, 0.916, 13.731]], "Se": [[7.795, 13.733, 8.085], [5.733, 4.729, 13.952], [8.855, 0.853, 4.061], [2.942, 5.961, 12.108], [6.467, 6.786, 10.42], [13.944, 0.603, 3.879], [9.914, 10.599, 7.016], [3.435, 7.867, 8.605]], "Te": [[10.655, 7.495, 9.966], [9.809, 13.737, 12.607], [8.017, 10.845, 10.729], [11.848, 3.304, 4.655], [0.626, 12.794, 5.832], [1.14, 1.444, 11.375], [12.71, 7.336, 12.827], [0.113, 4.98, 10.078], [3.062, 11.703, 14.837], [7.79, 4.632, 4.95], [10.8, 0.777, 13.926], [13.336, 3.272, 0.93], [0.086, 14.731, 0.227], [11.59, 12.565, 4.246], [7.257, 14.689, 0.696], [14.833, 8.463, 7.951], [13.684, 4.692, 12.322], [4.102, 1.283, 13.351], [1.8, 7.85, 4.364], [11.401, 6.861, 1.879], [7.72, 8.769, 3.336], [9.14, 3.498, 1.043], [7.582, 12.859, 4.17], [15.013, 12.352, 1.77], [0.458, 6.171, 6.339], [14.399, 9.528, 3.654], [5.418, 3.08, 2.381], [8.08, 7.983, 14.101], [10.782, 5.911, 14.488], [9.15, 1.716, 7.878], [14.89, 1.361, 7.575], [13.481, 10.233, 6.28], [7.292, 7.49, 6.823], [5.835, 11.507, 0.085], [1.749, 3.593, 4.925], [0.383, 12.829, 9.968], [8.828, 10.625, 1.602], [4.531, 6.886, 4.55], [4.314, 4.395, 5.818], [12.561, 0.023, 7.225], [8.977, 4.225, 12.063], [4.138, 12.637, 7.09], [4.603, 0.902, 10.465], [12.225, 11.22, 9.518], [3.823, 13.478, 2.869], [3.689, 10.866, 3.886], [5.339, 1.132, 6.008], [4.076, 9.755, 12.166], [1.144, 2.672, 1.088], [11.964, 2.062, 10.8], [5.915, 9.997, 7.106], [1.994, 14.022, 11.884], [5.6, 3.406, 9.847], [2.304, 10.198, 8.974], [4.611, 11.768, 9.794], [13.843, 3.976, 7.867], [3.778, 1.164, 1.261], [15.104, 9.058, 0.612], [7.456, 14.971, 11.52], [11.001, 14.642, 1.281], [9.787, 4.326, 8.432], [0.014, 8.704, 11.53], [13.786, 1.035, 12.681], [11.527, 10.193, 2.646], [3.404, 4.374, 8.576], [11.315, 7.256, 5.805], [1.658, 5.095, 2.469], [11.02, 10.1, 13.481], [2.274, 14.801, 4.815], [11.57, 14.638, 9.818], [4.095, 7.698, 0.644], [0.368, 6.411, 15.14], [13.02, 12.045, 13.496]]}}, "run_times": ["melt and quench on a learned NEP in LAMMPS, and an anneal on PET-MAD-S 1.6, 6 runs (100 atoms): 1,108 to 1,295 s each on 4 vCPUs (AMD EPYC).", "r²SCAN+rVV10 relaxation in VASP, 6 runs (100 atoms): 608 to 2,190 s each on 16 vCPUs (AMD EPYC, Intel Xeon).", "r²SCAN response to a field in VASP, with no result, 2 runs: 103 to 4,425 s each on 16 vCPUs (AMD EPYC, Intel Xeon).", "r²SCAN+rVV10 elastic constants in VASP, 5 runs (100 atoms): 916 to 1,408 s each on 16 vCPUs (AMD EPYC, Intel Xeon).", "HSE06 levels in VASP, 3 runs (100 atoms): 209 to 375 s each on 16 vCPUs (AMD EPYC, Intel Xeon).", "r²SCAN optical spectrum in VASP, 3 runs (100 atoms): 430 to 522 s each on 16 vCPUs (Intel Xeon).", "r²SCAN response to a field in VASP (100 atoms): 1,775 s on 16 vCPUs (Intel Xeon).", "r²SCAN+rVV10 force constants in VASP (100 atoms): 620 s on 16 vCPUs (AMD EPYC)."]}